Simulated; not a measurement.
{"material": "amorphous Zr₆₇Cu₃₃", "nominal_atomic_percent": {"Cu": 33.0, "Zr": 67.0}, "how_its_cells_were_made": "The learned potential PET-MAD-S 1.6 cooled 6 melts of about 100 atoms (starting temperature 1700 to 1900 K) at 14 to 15 K/ps, with its pressure corrected to DFT's, to 45% of their starting temperature, and then to 300 K in a few ps. VASP, in r²SCAN at one k-point, without spin, then relaxed each glass's atoms and volume at 0 K. So fast a quench leaves more disorder than a real glass has, and the composition may really crystallise or unmix.", "cell": "Number 5 of 6. One cell's values scatter about the glass's.", "atoms_in_the_cell": {"Cu": 32, "Zr": 65}, "structure": {"method": "A learned potential's quench, relaxed in r²SCAN by VASP.", "cubic_cell_side_angstrom": 12.342, "positions_angstrom": {"Cu": [[7.0, 2.72, 11.73], [0.64, 12.11, 2.66], [7.21, 8.03, 11.36], [7.55, 3.48, 9.48], [4.83, 7.97, 11.39], [11.6, 5.88, 5.92], [1.25, 4.85, 0.54], [3.66, 5.71, 12.11], [7.51, 6.76, 3.62], [3.73, 0.56, 5.6], [8.13, 0.04, 12.16], [10.63, 6.71, 8.2], [1.94, 2.98, 3.83], [9.39, 11.15, 9.16], [5.94, 1.54, 6.27], [10.82, 8.41, 6.25], [11.03, 9.07, 8.97], [0.92, 9.85, 5.9], [8.02, 6.04, 0.57], [6.73, 1.36, 8.66], [9.98, 0.38, 5.28], [3.34, 7.59, 3.24], [11.43, 3.7, 0.87], [2.77, 0.8, 3.38], [8.41, 2.22, 7.07], [0.43, 3.03, 5.66], [3.94, 9.25, 8.39], [7.4, 4.34, 4.62], [6.41, 7.49, 6.03], [3.05, 10.83, 6.46], [3.87, 9.39, 1.38], [8.13, 5.86, 8.93]], "Zr": [[9.2, 2.29, 1.01], [11.93, 11.92, 10.16], [5.96, 7.38, 8.74], [5.74, 8.91, 3.52], [10.11, 4.09, 8.46], [3.35, 8.23, 5.91], [11.21, 6.53, 0.93], [2.57, 10.36, 3.6], [5.71, 0.36, 11.07], [11.29, 10.7, 4.19], [9.4, 10.17, 11.65], [9.58, 7.31, 10.67], [9.39, 4.46, 11.34], [3.95, 12.14, 1.29], [0.76, 4.37, 7.88], [0.76, 7.88, 3.98], [3.74, 5.68, 7.73], [6.37, 10.18, 0.58], [2.71, 7.37, 9.98], [5.73, 11.9, 4.13], [8.52, 8.83, 7.89], [4.78, 2.58, 3.72], [4.48, 12.31, 8.19], [1.33, 2.08, 1.26], [2.05, 5.58, 5.34], [6.5, 4.17, 7.14], [6.5, 1.11, 1.68], [6.45, 4.27, 1.97], [11.55, 9.44, 1.64], [4.56, 2.89, 9.3], [12.33, 4.8, 3.31], [0.98, 0.36, 5.51], [10.11, 3.6, 5.46], [1.58, 10.45, 8.66], [11.11, 0.25, 0.5], [8.34, 9.62, 4.88], [11.29, 1.81, 3.31], [3.74, 10.38, 10.92], [0.09, 8.74, 11.04], [5.1, 5.7, 4.67], [0.73, 7.61, 7.59], [0.04, 5.82, 10.52], [1.97, 7.62, 0.76], [3.43, 3.06, 6.4], [11.12, 1.49, 7.54], [9.14, 1.32, 10.08], [9.33, 4.78, 2.74], [5.78, 9.96, 6.5], [2.5, 0.9, 10.99], [1.43, 10.85, 0.43], [2.33, 3.95, 10.61], [11.16, 10.93, 7.19], [7.95, 11.95, 7.0], [6.65, 10.33, 9.61], [8.51, 8.36, 1.65], [10.38, 7.36, 3.8], [6.03, 5.2, 10.99], [8.83, 11.52, 2.39], [7.95, 1.77, 4.17], [5.45, 7.04, 1.41], [11.91, 2.66, 10.6], [1.68, 1.36, 8.31], [8.73, 6.29, 6.17], [3.14, 5.02, 2.42], [4.21, 2.88, 0.39]]}}, "density": {"method": "The volume that VASP's r²SCAN gave after the learned potential's quench.", "known_error": "Against 31 measured amorphous metals it was 3% high on average, and its root-mean-square error in a change was 9%.", "g_per_cm3": 7.03}, "resistivity": {"method": "Calculated by the Kubo–Greenwood formula, in r²SCAN without spin, by our plane-wave PAW DFT code, at 500 eV on a shifted 3×3×3 mesh. The formula's delta function is broadened to a half-width of 0.1 eV at 1/e of its height. The conductivity is averaged over the axes. The structure is VASP's relaxed one, with no thermal motion, so the temperature enters only by the Fermi function. Spin–orbit coupling, localisation beyond the cell, and a real sample's impurities, voids and surfaces are left out.", "known_error": "It narrowly missed our bar on 93 measured amorphous metals with under 40% of Mn, Fe and Co. It was about 10% low on average, and the root-mean-square error of the logarithm was 26% (32% among films), against 53% for one constant. By a split made afterwards, the 71 that are based on transition metals give 21% against 28%, with 83% of clearly different pairs in the right order, where our bar is 85%. All ten that measure over 300 µΩ cm came out at 0.4 to 0.7 of that. Only one of the 93 held nitrogen, and none was a boride or phosphide of an early transition metal.", "cautions": ["Some of these results are doubtful; see the notes after them."], "at_300_k_microohm_cm": 167.0, "at_other_broadenings_microohm_cm": {"0.05 eV": 179.0, "0.2 eV": 160.0, "0.4 eV": 153.0}, "notes_on_the_results": {"cautions": ["In this cell, the program found no broadening at which the conductivity is level at 300 K.", "Among the checked alloys that were calculated at 100 to 200 µΩ cm, one constant did as well as this method (22%), so a small difference from another such alloy may not be real."]}}, "density_of_states": {"method": "Our sums over the same levels, in r²SCAN without spin, by our plane-wave PAW DFT code, each broadened by exp(−x²/s²) with s = 0.15 eV, and counting both spins.", "known_error": "It wasn't checked against measurements. A measured Sommerfeld coefficient is larger than the bare one, by the electrons' coupling to vibrations and spins.", "at_the_fermi_level_per_ev_and_atom": 0.95}, "run_times": ["r²SCAN ground state and Kubo–Greenwood sums in our DFT code (97 atoms): 348 s on 16 vCPUs (AMD EPYC)."]}